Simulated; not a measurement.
{"formula": "BaNi2P2", "space_group": "Fddd", "property": "relaxed structure and formation energy", "method": {"name": "r²SCAN", "program": "dft", "known_error": "On compounds other than oxides and halides in our tests, it missed measured formation enthalpies by 0.06 eV per atom and volumes by 1.6% on average. Its competing phases and elements may have used any of our builds. Put on one zero, their energies agreed within 0.13 meV per atom in nine of ten, but about one magnetic run in fifty ended in another state."}, "notes": ["A learned potential took the relaxation's first steps, and DFT finished it. No distortion of lower symmetry was looked for, except any that an order of spins or orbitals brings, so the crystal may be unstable against one.", "The hull is built from a list of measured and predicted phases of these elements, in the same method. Most of those were relaxed by a learned potential and then loosely by DFT, which in a few left the potential's cell as it was.", "In our tests the cohesive energies of 22 transition metals missed by 0.4 eV per atom on average, and a compound carries its elements' errors in proportion.", "The states at the Fermi level are averaged over about 0.1 eV.", "The formation energy is relative to bcc Ba, ferromagnetic fcc Ni and black P (measured enthalpies usually start from red P or else from white P, which lies higher)."], "structure": {"origin_choice": 2, "cell": {"a": 6.487, "b": 10.595, "c": 10.511}, "sites": [["Ba", "8a", 0.125, 0.125, 0.125], ["Ni", "16f", 0.125, 0.4986, 0.125], ["P", "16g", 0.125, 0.125, 0.4542]], "relaxed_in": "r²SCAN", "before_relaxation": {"source": "a calculated one from the Alexandria database", "space_group": "Fddd", "origin_choice": 2, "cell": {"a": 6.558, "b": 10.591, "c": 10.624}, "sites": [["Ba", "8a", 0.125, 0.125, 0.125], ["Ni", "16f", 0.125, 0.4985, 0.125], ["P", "16g", 0.125, 0.125, 0.4539]]}}, "values": {"formation_energy_eV_per_atom": -0.857, "energy_above_hull_meV_per_atom": 29, "cohesive_energy_eV_per_atom": 4.48, "band_gap_eV": 0.0, "states_at_fermi_level_per_eV_per_atom": 0.6, "unenhanced_sommerfeld_coefficient_mJ_per_K2_per_mol_of_atoms": 1.42, "density_g_per_cm3": 5.82, "volume_Å3_per_atom": 18.06, "magnetic_order": "none", "dimensions_of_bonding": 3, "is_polar": false, "nearest_neighbours_Å": {"Ni–P": 2.24, "Ba–P": 3.22}, "neighbours": {"Ba": "6 P (4 at 3.22 and 2 at 3.46 Å) and 4 Ni at 3.35 Å [4 more P at 3.71 Å]", "Ni": "4 P at 2.24 Å and 1 Ni at 2.68 Å [NiP₄, with angles of 93, 107, 109 and 130°]", "P": "4 Ni at 2.24 Å and 3 Ba (2 at 3.22 and 1 at 3.46 Å)"}, "lowest_mixture_of_other_formulas": [{"formula": "BaNi9P5", "space_group": "P6_3/mmc", "share_of_atoms": 0.6, "formation_energy_eV_per_atom": -0.716, "structure_is_from": "the Materials Project"}, {"formula": "Ba3P4", "space_group": "Fdd2", "share_of_atoms": 0.28, "formation_energy_eV_per_atom": -1.173, "structure_is_from": "the Materials Project"}, {"formula": "BaNiP", "space_group": "Cmce", "share_of_atoms": 0.12, "formation_energy_eV_per_atom": -1.016, "structure_is_by_analogy": true}], "energy_above_that_mixture_meV_per_atom": 23}, "measured": ["Measured on BaNi2P2 (122 type, I4/mmm): band gap 0 eV (a metal, no gap).", "Measured on BaNi2P2 (I4/mmm): band gap 0 eV (a metal, no gap)."], "notes_on_the_results": {"notes": ["Through its 6 P, Ba shares edges with 4 Ba and 6 Ni, and corners with 4 Ba (Ba–P–Ba 150°) and 12 Ni. Through its 4 P, Ni shares edges with 3 Ba and 3 Ni, and corners with 6 Ba and 6 Ni (Ni–P–Ni 130 to 136°).", "The crystal lies 29 meV per atom above another structure of this formula, one from the Materials Project in space group I4/mmm. That structure has a formation energy of −0.885 eV per atom and 18.3 Å³ per atom, and is listed with 5 atoms in its primitive cell. On its own mesh of k-points, that structure's gap is zero in r²SCAN. The Materials Project or the COD lists a sample in that space group.", "No lower state came from starting with parallel or opposed spins."]}, "run_times": {"relaxation_and_ground_state": ["The learned potential PET-OMat, first guess at the structure, which DFT may not use (10 atoms): 10 s on 4 vCPUs (AMD EPYC).", "r²SCAN single point, 9 runs (10 atoms): from 8 s (6×6×6 k-mesh, light settings) to 33 s (6×6×6 k-mesh, spin-polarised, light settings) on 4 vCPUs, summing to 3.2 min.", "r²SCAN single point, 3 runs (spin-polarised, light settings): from 11 s (10 atoms, 6×6×6 k-mesh) to 16 s (20 atoms, 96 k-points) on 16 vCPUs (AMD EPYC), summing to 39 s.", "r²SCAN relaxation (10 atoms, 6×6×6 k-mesh, 6 steps): 11 s on 16 vCPUs (AMD EPYC).", "r²SCAN single point with band energies (10 atoms, 256 k-points, bands at 223 k-points): 16 s on 16 vCPUs (AMD EPYC).", "Together these used 31 vCPU-minutes."]}}